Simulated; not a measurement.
{"step": "ScI3* → ScI2* + I*", "covered_by": "Al*, 19 in the cell, or 16.4 a nm²", "face": "Al₃Sc(111)", "about": "Part of a network of reactions for the thermal atomic layer deposition of Al3Sc on itself. The slab was cut from the crystal at rev-vdW-DF2's lattice (a = 4.094 Å), and is 7.3 Å thick, with its lowest 50% of atoms held and Al and Sc outermost. In rev-vdW-DF2 it had the lowest surface energy of 9 endings of 5 low-index faces that aren't polar, each in its smallest cell, at chemical potentials midway between those of the film's equilibria with its two neighbouring solids. In rev-vdW-DF2's tests of this slab with Cl, CO and an adatom, a finer k-mesh than the energies' moved an energy of adsorption by up to 0.03 eV (2.3%), a wider cell (where the site was the same) by 0.04 eV (2.8%), and more held layers by 0.11 eV (7.6%), where the percentages are of those energies' mean size.", "method": "Plane-wave PAW DFT in our DFT code. rev-vdW-DF2 made the structures and vibrations, from starts that learned potentials proposed, and r²SCAN+rVV10, optB88-vdW and RPBE are single points on those structures. optB88-vdW is close kin to rev-vdW-DF2, so their agreement shows little. RPBE has no dispersion, so it binds large fragments too weakly, to the slab and to each other. A star marks what is adsorbed. Energies are electronic, with no zero-point energy unless they say so. PET-MAD ran with D3 dispersion. The slab is Al48Sc16, with its lowest 32 atoms held, in a cell of 1.16 nm² by 27.5 Å, with a dipole correction. Its k-mesh is 2×2 shifted for structures and 3×3 shifted for energies, which are extrapolated from a Gaussian smearing of 0.2 eV. Each energy had a search for lower electronic states. rev-vdW-DF2's also tested for a magnet, and the other methods have spin only where it found one. In a bond or a structure the slab's atoms are marked (s) and the layer's (l), and z is from the slab's highest atom under the layer alone. Atoms count as bonded within 1.22 times the sum of their covalent radii plus 0.1 Å, and hollows of different stacking aren't told apart. Wavenumbers are with the slab held still, so by the reduced mass the stretch of a bond to one of its atoms is too low, by up to about half where that atom is much the lighter. The layer is held still too, so the stretch of a heavy atom's bond to one of its light atoms can be several times too low. The layer serves as the surface. Its atoms stay near their places in the lowest arrangement found in which all touch the slab, and none of the slab's moves by over about 1.8 Å. Each energy is taken against that layer alone. Whatever the equation names is added to the whole layer. Whether such a layer would form, or last at a process's temperature, isn't tested here. Each reactant and product is at its lowest found, in a cell of its own with the whole layer.", "the_layer_alone_in_rev-vdW-DF2": {"copies_by_their_bonds": {"Al to 2 Al and 1 Sc": 5, "Al to 1 Al": 5, "Al to 1 Al and 1 Sc": 4, "Al to 1 Sc": 2, "Al to 3 Al": 2, "Al to 2 Al": 1}, "contacts_of_bonding_length_between_copies": {"Al–Al": 57}}, "search": "The learned potential PET-MAD began 18 scans and 40 guesses with the bonds half made, and refined the lowest. DFT tried 3 of its lowest paths, and a lower one may exist. Moves between sites are taken to be faster than the step.", "known_errors": ["Against 15 barriers of small molecules on Ru, Rh, Ir and NiAl, derived from measurements (three are those of functionals that match molecular beams, one of them RPBE), the mean absolute error was 0.41 eV (46% of the mean size) in rev-vdW-DF2, 0.50 (55%) in r²SCAN+rVV10, 0.35 (39%) in optB88-vdW and 0.16 (18%) in RPBE. On average rev-vdW-DF2 put the 7 from the gas 0.56 eV (77%) too low, the 5 splittings on the surface 0.29 eV (31%) too low and the 3 recombinations 0.28 eV (22%) too high. In rev-vdW-DF2, 29 differences between them of over 0.2 eV (0.87 on average) were 58% off, and 86% had the right sign. So rev-vdW-DF2 missed our pass mark (0.2 eV and 25%, with differences under 50% off and 85% right in sign). RPBE met it. Trends between faces are barely tested. No measured case had a halogen, a precursor or a large ligand, or was on Mo or a silicide.", "In all 26 whole reactions that were checked against tabulated enthalpies (of metal halides, carbonyls and RuO₄), all four methods put the way from the gaseous precursor to the film too far uphill, by a mean 1.6 to 1.9 eV a molecule (47% to 57% of the mean size). Their spread doesn't show this error, and how it's shared among the steps is unknown.", "That check is of clean faces. Among spectators only two values were checked, water's binding among O on Ru and CO's barrier to burning among O on Rh (with 0.44 of a layer, against the measured 0.5), and the mean absolute error was 0.18 eV (20% of the mean size) in rev-vdW-DF2, 0.33 (37%) in r²SCAN+rVV10, 0.18 (21%) in optB88-vdW and 0.27 (30%) in RPBE. These are too few for a pass.", "A lower arrangement may exist. A fragment that is no step's reactant has seldom had such a start.", "Of 161 random states and tops on covered faces, a search twice as long from another seed found one lower by over 0.1 eV for 29 (18%), by 1.12 eV at most, and only a higher one for 25. It found one for 1 of the 2 that had none.", "In 14 random cases with no spin in the narrower cells, VASP's r²SCAN+rVV10 gave the saddles' heights over their two ends within 0.008 eV of this program's on average (1.0% of their mean size), and 0.04 eV at worst."], "outcome": "The top is a saddle that was converged on DFT's forces, with a negative curvature along its mode. DFT relaxations from its two sides gave the structures before and after it. Those could stop at 0.05 eV/Å, so either may be a shelf and no true minimum. The saddle's mode hardly changes the reacting Sc–I distance, so it's mainly another motion, such as a turn, a slide or an approach to the slab.", "top_above_the_reactants_eV": {"covered": {"rev-vdW-DF2": 0.81, "r²SCAN+rVV10": 0.78, "optB88-vdW": 0.83, "RPBE": 0.72, "range": "0.11 eV, 14% of their mean size (0.05 eV without RPBE)"}, "clean": {"rev-vdW-DF2": 0.69, "r²SCAN+rVV10": 0.75, "optB88-vdW": 0.71, "RPBE": 0.66}}, "top_above_the_free_molecule_eV": {"covered": {"rev-vdW-DF2": -2.42, "r²SCAN+rVV10": -2.29, "optB88-vdW": -2.53, "RPBE": -1.33, "range": "1.20 eV, 56% of their mean size (0.24 eV without RPBE)", "signs": "agree"}, "clean": {"rev-vdW-DF2": -2.9, "r²SCAN+rVV10": -2.96, "optB88-vdW": -2.94, "RPBE": -1.55}}, "rise_of_the_top_from_the_clean_face_eV": {"rev-vdW-DF2": 0.48, "r²SCAN+rVV10": 0.67, "optB88-vdW": 0.41, "RPBE": 0.22, "range": "0.45 eV, 101% of their mean size (0.26 eV without RPBE)", "signs": "agree"}, "rates": {"about": "By transition-state theory, at kT/h over the highest in free energy of the top and the two sides, with no tunnelling, diffusion or count of equivalent paths. Where two fragments meet, a constant is per site, and is to be multiplied by both coverages. The adsorbate's atoms vibrate harmonically on a rigid slab, with imaginary modes and those under 50 cm⁻¹ raised to that, which understates the entropy of what is loosely bound. They leave out the layer's own vibrations and the entropy of its arrangements. The products apart have no energy here, so no rise to them is counted.", "°C": [200, 300, 400], "forward": {"rev-vdW-DF2_zero_point_change_to_the_top_eV": 0.0, "rev-vdW-DF2_prefactor_over_the_top_at_300_°C_per_s": "1.8e+12", "log10_rate_constant_per_s": {"rev-vdW-DF2": [3.6, 5.1, 6.2], "r²SCAN+rVV10": [3.9, 5.4, 6.4], "optB88-vdW": [3.5, 5.0, 6.1], "RPBE": [4.6, 6.0, 6.9], "range": [1.1, 1.0, 0.8], "range_without_RPBE": [0.4, 0.4, 0.3]}}, "from_the_gas": {"about": "Of an ideal gas that is trapped at every collision, and then either leaves or takes this step, on 15 sites a nm².", "collisions_per_site_and_s_at_10_Pa": [3900.0, 3600.0, 3300.0], "log10_chance_per_collision": {"rev-vdW-DF2": [0.0, 0.0, 0.0], "r²SCAN+rVV10": [0.0, 0.0, 0.0], "optB88-vdW": [0.0, 0.0, 0.0], "RPBE": [0.0, 0.0, 0.0], "range": [0.0, 0.0, 0.0], "range_without_RPBE": [0.0, 0.0, 0.0]}}}, "in_rev-vdW-DF2": {"apart": {"ScI3*": "Sc to 7 Al; I to 1 Al (×3)"}, "along_the_path": {"before": {"eV_against_the_top_on_the_structures_mesh": -0.4, "parting_Sc1–I2_Å": 3.0, "bonded": "Sc to 7 Al; I to 1 Al (×3)"}, "top": {"eV_against_the_top_on_the_structures_mesh": 0.0, "parting_Sc1–I2_Å": 4.75, "bonded": "Sc to 7 Al; I to 1 Al (×3)"}, "after": {"eV_against_the_top_on_the_structures_mesh": 0.0, "parting_Sc1–I2_Å": 4.79, "bonded": "Sc to 7 Al; I to 1 Al (×3)"}}, "at_the_top": {"bonds_to_the_slab_Å": {"Sc1–Al(l)": [2.75, 2.98, 3.0, 3.02, 3.03, 3.06, 3.12], "I2–Al(l)": [2.61], "I3–Al(l)": [2.73], "I4–Al(l)": [2.74]}, "own_bonds_Å": {"Sc1–I3": 2.92, "Sc1–I4": 2.88}, "bader_charge_e": "not given, as its basins were doubtful", "work_function_eV": {"the_layer_alone": 4.2, "with_it": 4.65}, "wavenumbers_cm-1": "13 20 23 34 47 61 91 100 116 132 205 231", "structure_Å": "Sc1 0.00 0.00 4.33; I2 -0.08 -4.52 5.78; I3 2.23 -0.72 6.07; I4 -1.99 1.12 6.08; Al(l) 0.17 -3.04 3.65; Al(l) -2.00 -1.50 2.63; Al(l) -0.56 2.23 2.30; Al(l) -2.66 1.06 3.42; Al(l) 1.90 1.28 2.43; Al(l) 2.60 -1.24 3.42; Al(l) 0.43 -0.95 1.79"}}, "doubts": ["Some of these results are doubtful; see the notes after them."], "notes_on_the_results": {"doubts": ["ScI3* moves distant atoms of the slab or the layer by up to 0.58 Å, so its energy may include a change of the face itself.", "On a rigid slab the saddle has no imaginary mode, so its lowest one is left out of the rates.", "The top moves an atom of the slab or the layer by 0.88 Å, so it doesn't simply lie on the face as that was cut."]}, "run_times": ["a search for a fragment's layers with the learned potential PET-MAD (84 atoms): 1,716 s on 16 vCPUs (AMD EPYC).", "anneals by molecular dynamics, and relaxations with a learned potential, and not DFT (83 atoms): 96 s on one shared H100.", "relaxations with a learned potential, and not DFT (83 atoms): 1 s on one shared H100.", "rev-vdW-DF2 relaxation of a slab in our DFT code, 5 runs (83 atoms): 60 to 163 s each on 16 vCPUs (AMD EPYC, Intel Xeon).", "rev-vdW-DF2 single point on a slab in our DFT code, with a search for lower electronic states, 4 runs (83 to 87 atoms): 43 to 574 s each on 16 vCPUs (AMD EPYC, Intel Xeon).", "a search for a fragment's poses with the learned potential PET-MAD (87 atoms): 945 s on 16 vCPUs (Intel Xeon).", "a search for a step's saddles with the learned potential PET-MAD (87 atoms): 856 s on 16 vCPUs (AMD EPYC).", "rev-vdW-DF2 search for a saddle and its ends in our DFT code, with the learned potential PET-MAD choosing the steps (87 atoms): 1,533 s on 16 vCPUs (Intel Xeon).", "r²SCAN+rVV10 single point on a slab in our DFT code, with a search for lower electronic states, 2 runs (83 to 87 atoms): 77 to 122 s each on 16 vCPUs (AMD EPYC, Intel Xeon).", "optB88-vdW single point on a slab in our DFT code, with a search for lower electronic states, 2 runs (83 to 87 atoms): 37 to 40 s each on 16 vCPUs (AMD EPYC).", "RPBE single point on a slab in our DFT code, with a search for lower electronic states, 2 runs (83 to 87 atoms): 32 to 36 s each on 16 vCPUs (AMD EPYC, Intel Xeon).", "rev-vdW-DF2 force constants of an adsorbate by finite differences in our DFT code (87 atoms): 176 s on 16 vCPUs (AMD EPYC)."]}